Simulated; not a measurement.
{"step": "Al(N(CH3)2)2(EtCp)* → Al(N(CH3)2)(EtCp)* + N(CH3)2*", "abbreviations": {"EtCp": "ethylcyclopentadienyl, C7H9"}, "face": "NiAl(100)", "about": "Part of a network of reactions for the thermal atomic layer deposition of NiAl on itself. The slab was cut from the crystal at rev-vdW-DF2's lattice (a = 2.881 Å), and is 8.6 Å thick, with its lowest 57% of atoms held and Al outermost. In rev-vdW-DF2 its surface energy is 26% above that of the lowest face that was tried, (110), at chemical potentials midway between those of the film's equilibria with its two neighbouring solids. In rev-vdW-DF2's tests of this slab with Cl, CO and an adatom, a finer k-mesh than the energies' moved an energy of adsorption by up to 0.02 eV (1.4%), a wider cell (where the site was the same) by 0.007 eV (0.4%), and more held layers by 0.03 eV (1.9%), where the percentages are of those energies' mean size.", "method": "Plane-wave PAW DFT in our DFT code. rev-vdW-DF2 made the structures and vibrations, from starts that learned potentials proposed, and r²SCAN+rVV10, optB88-vdW and RPBE are single points on those structures. optB88-vdW is close kin to rev-vdW-DF2, so their agreement shows little, and RPBE has no dispersion, so it binds large fragments too weakly. A star marks what is adsorbed. Each fragment is alone in its cell on a clean face, where a film that grows is crowded and rough. Energies are electronic, with no zero-point energy unless they say so. The slab is Al72Ni54, with its lowest 72 atoms held, in a cell of 1.49 nm² by 27.5 Å, with a dipole correction. Its k-mesh is 2×2 shifted for structures and 3×3 shifted for energies, which are extrapolated from a Gaussian smearing of 0.2 eV. Each energy had a search for lower electronic states. rev-vdW-DF2's also tested for a magnet, and the other methods have spin only where it found one. Wavenumbers are with the slab held still, so by the reduced mass the stretch of a bond to one of its atoms is too low, by up to about half where that atom is much the lighter. Reactants and products are each at their lowest found, and apart, from runs that aren't among those timed here. Free molecules and solids were relaxed in rev-vdW-DF2 too, in cells and meshes of their own, and each method has one cutoff for them and the slab. Atoms count as bonded within 1.22 times the sum of their covalent radii plus 0.1 Å, and hollows of different stacking aren't told apart.", "search": "The learned potential PET-MAD began 18 scans and 40 guesses with the bonds half made, and refined the lowest, which it also tried at 24 other places. Another learned potential climbed from 32 copies of the lowest tops. A second search began from a low pose of Al(N(CH3)2)2(EtCp)* that DFT had relaxed. DFT tried 4 of the lowest paths, and a lower one may exist. Moves between sites and conformers are taken to be faster than the step. One calculator jumped between all these structures, which is the likely cause of any warning on its trajectory's energy.", "known_errors": ["Against 15 barriers of small molecules on Ru, Rh, Ir and NiAl, derived from measurements (three are those of functionals that match molecular beams, one of them RPBE), the mean absolute error was 0.41 eV (46% of the mean size) in rev-vdW-DF2, 0.50 (55%) in r²SCAN+rVV10, 0.35 (39%) in optB88-vdW and 0.16 (18%) in RPBE. On average rev-vdW-DF2 put the 7 from the gas 0.56 eV (77%) too low, the 5 splittings on the surface 0.29 eV (31%) too low and the 3 recombinations 0.28 eV (22%) too high. In rev-vdW-DF2, 29 differences between them of over 0.2 eV (0.87 on average) were 58% off, and 86% had the right sign. So rev-vdW-DF2 missed our pass mark (0.2 eV and 25%, with differences under 50% off and 85% right in sign). RPBE met it. Trends between faces are barely tested. No measured case had a halogen, a precursor or a large ligand, or was on Mo or a silicide.", "In all 26 whole reactions that were checked against tabulated enthalpies (of metal halides, carbonyls and RuO₄), all four methods put the way from the gaseous precursor to the film too far uphill, by a mean 1.6 to 1.9 eV a molecule (47% to 57% of the mean size). Their spread doesn't show this error, and how it's shared among the steps is unknown.", "A random 162 steps were searched again on PET-MAD alone, about three times as hard and from another seed. In rev-vdW-DF2 its top was over 0.1 eV lower (about 14% of a typical barrier) in 24, and that much higher in 11. Only 10 of the lower ones were converged saddles that lead to the products, and those were at most 0.5 eV lower.", "As a test of the program alone, VASP made r²SCAN+rVV10 single points on the same structures for 1099 steps of smaller fragments without spin. Its barriers differed from our DFT code's by a mean 0.004 eV (0.6% of their mean size), and by at most 0.03."], "outcome": "The top is a saddle that was converged on DFT's forces, with a negative curvature along its mode. DFT relaxations from its two sides gave the structures before and after it. Those could stop at 0.05 eV/Å, so either may be a shelf and no true minimum.", "top_above_the_reactants_eV": {"rev-vdW-DF2": 0.84, "r²SCAN+rVV10": 0.88, "optB88-vdW": 0.87, "RPBE": 0.76, "range": "0.12 eV, 14% of their mean size (0.04 eV without RPBE)"}, "top_above_the_free_molecule_eV": {"rev-vdW-DF2": -3.44, "r²SCAN+rVV10": -3.61, "optB88-vdW": -3.52, "RPBE": -0.97, "range": "2.64 eV, 92% of their mean size (0.17 eV without RPBE)", "signs": "agree"}, "reaction_energy_eV": {"rev-vdW-DF2": -0.2, "r²SCAN+rVV10": -0.19, "optB88-vdW": -0.15, "RPBE": -0.32, "range": "0.17 eV, 79% of their mean size (0.05 eV without RPBE)", "signs": "agree"}, "rates": {"about": "By transition-state theory, at kT/h over the highest in free energy of the top and the two sides, with no tunnelling, diffusion or count of equivalent paths. Where two fragments meet, a constant is per site, and is to be multiplied by both coverages. The adsorbate's atoms vibrate harmonically on a rigid slab, with imaginary modes and those under 50 cm⁻¹ raised to that, which understates the entropy of what is loosely bound.", "°C": [200, 300, 400], "forward": {"rev-vdW-DF2_zero_point_change_to_the_top_eV": -0.06, "rev-vdW-DF2_prefactor_over_the_top_at_300_°C_per_s": "1.7e+13", "log10_rate_constant_per_s": {"rev-vdW-DF2": [4.8, 6.3, 7.4], "r²SCAN+rVV10": [4.4, 6.0, 7.1], "optB88-vdW": [4.6, 6.1, 7.2], "RPBE": [5.7, 7.1, 8.1], "range": [1.3, 1.1, 1.0], "range_without_RPBE": [0.4, 0.3, 0.3]}}, "backward": {"rev-vdW-DF2_zero_point_change_to_the_top_eV": 0.0, "rev-vdW-DF2_prefactor_over_the_top_at_300_°C_per_s": "3.7e+12", "log10_rate_constant_per_s": {"rev-vdW-DF2": [1.5, 3.4, 4.8], "r²SCAN+rVV10": [1.1, 3.2, 4.6], "optB88-vdW": [1.7, 3.6, 5.0], "RPBE": [1.1, 3.1, 4.6], "range": [0.6, 0.5, 0.4], "range_without_RPBE": [0.6, 0.4, 0.4]}}, "from_the_gas": {"about": "Of an ideal gas that is trapped at every collision, and then either leaves or takes this step, on 15 sites a nm².", "collisions_per_site_and_s_at_10_Pa": [5600.0, 5100.0, 4700.0], "log10_chance_per_collision": {"rev-vdW-DF2": [0.0, 0.0, 0.0], "r²SCAN+rVV10": [0.0, 0.0, 0.0], "optB88-vdW": [0.0, 0.0, 0.0], "RPBE": [0.0, -0.9, -2.1], "range": [0.0, 0.9, 2.1], "range_without_RPBE": [0.0, 0.0, 0.0]}}}, "in_rev-vdW-DF2": {"apart": {"Al(N(CH3)2)2(EtCp)*": "Al to 4 Al and 1 Ni; C to 1 Al (×4); N to 1 Al (×2)", "Al(N(CH3)2)(EtCp)*": "Al to 3 Al; C to 1 Al (×4); N to 1 Al", "N(CH3)2*": "N to 2 Al"}, "along_the_path": {"before": {"eV_against_the_top_on_the_structures_mesh": -0.84, "parting_Al1–N22_Å": 1.98, "bonded": "Al to 4 Al and 1 Ni; C to 1 Al (×4); N to 1 Al (×2)"}, "top": {"eV_against_the_top_on_the_structures_mesh": 0.0, "parting_Al1–N22_Å": 2.99, "bonded": "Al to 4 Al and 1 Ni; C to 1 Al (×4); N to 1 Al (×2)"}, "after": {"eV_against_the_top_on_the_structures_mesh": -0.52, "parting_Al1–N22_Å": 3.7, "bonded": "Al to 4 Al and 1 Ni; C to 1 Al (×4); N to 2 Al; N to 1 Al"}}, "at_the_top": {"bonds_to_the_slab_Å": {"Al1–Ni(s)": [2.49], "Al1–Al(s)": [2.7, 2.72, 2.78, 2.84], "C9–Al(s)": [2.04], "C10–Al(s)": [2.03], "C12–Al(s)": [2.12], "C16–Al(s)": [2.08], "N22–Al(s)": [1.92], "N31–Al(s)": [2.01]}, "own_bonds_Å": {"C2–C6": 1.53, "C6–C9": 1.54, "C9–C10": 1.56, "Al1–C12": 2.5, "C10–C12": 1.56, "Al1–C14": 1.94, "C12–C14": 1.55, "C9–C16": 1.55, "C14–C16": 1.54, "C18–N22": 1.47, "N22–C23": 1.46, "Al1–N31": 1.96, "C27–N31": 1.48, "N31–C32": 1.48}, "bader_charge_e": -3.04, "bader_charges_e": {"Al1": 1.9, "C2": 0.02, "C6": 0.05, "C9": -0.56, "C10": -0.62, "C12": -0.65, "C14": -0.65, "C16": -0.58, "C18": 0.31, "N22": -1.39, "C23": 0.32, "C27": 0.28, "N31": -1.52, "C32": 0.29}, "work_function_eV": {"clean": 4.24, "with_it": 3.67}, "d_band_centre_of_the_bonded_atoms_when_clean_eV": -1.97, "largest_move_of_a_slab_atom_Å": 0.66, "wavenumbers_cm-1": "173i 85 95 103 108 128 132 150 152 166 180 188 207 214 228 245 247 253 260 263 271 275 292 297 326 349 381 431 447 486 506 539 564 647 711 742 757 761 825 845 885 893 893 916 926 958 967 981 1018 1021 1024 1036 1057 1067 1075 1091 1105 1108 1116 1134 1138 1157 1179 1202 1207 1217 1267 1292 1346 1380 1382 1397 1403 1410 1410 1417 1419 1429 1433 1439 1442 1448 1448 1452 2856 2869 2870 2890 2892 2892 2898 2902 2911 2918 2933 2938 2942 2948 2950 2962 2989 2995 3001 3009 3024", "structure_Å": "Al1 0.00 0.00 1.75; C2 2.31 3.89 4.44; H3 2.97 3.04 4.62; H4 2.59 4.69 5.14; H5 1.28 3.58 4.68; C6 2.41 4.40 2.99; H7 1.72 5.26 2.87; H8 3.43 4.80 2.82; C9 2.11 3.36 1.89; C10 3.14 2.19 1.86; H11 3.87 2.30 2.67; C12 2.31 0.88 2.08; H13 2.87 0.14 2.67; C14 0.99 1.33 2.75; H15 1.06 1.40 3.85; C16 0.73 2.66 2.03; H17 0.01 3.31 2.55; C18 -2.48 1.90 2.80; H19 -3.37 2.42 3.20; H20 -1.85 1.61 3.66; H21 -1.92 2.61 2.19; N22 -2.88 0.74 2.00; C23 -3.77 -0.08 2.82; H24 -4.69 0.47 3.10; H25 -4.09 -0.99 2.29; H26 -3.28 -0.40 3.76; C27 1.25 -2.33 2.91; H28 2.16 -2.01 2.39; H29 1.28 -3.43 3.00; H30 1.25 -1.90 3.93; N31 0.04 -1.91 2.18; C32 -1.14 -2.40 2.93; H33 -2.07 -2.12 2.42; H34 -1.15 -1.99 3.95; H35 -1.11 -3.51 3.00; Ni(s) -0.15 0.03 -0.74; Al(s) 2.14 0.20 0.08; Al(s) -2.32 0.23 0.23; Al(s) 0.00 -2.20 0.19; Al(s) 0.04 2.31 0.09; Al(s) 2.08 4.22 0.03; Al(s) 4.07 2.21 0.05"}}, "notes": ["Whatever has over nine atoms other than H is in a wider cell than the rest. Each energy is taken against its own cell's clean slab.", "No barrier was sought between the gas and its adsorbed state."], "doubts": ["Some of these results are doubtful; see the notes after them."], "notes_on_the_results": {"doubts": ["Al(N(CH3)2)2(EtCp)* has a ring that lies on the slab, and holds its Al by only one carbon, so it's well on the way to splitting.", "Al(N(CH3)2)(EtCp)* has a ring that lies on the slab, and holds its Al by only one carbon, so it's well on the way to splitting."]}, "run_times": ["a search for a fragment's poses with the learned potential PET-MAD (161 atoms): 2,493 s on 16 vCPUs (Intel Xeon).", "a search for a step's saddles with the learned potential PET-MAD, 2 runs (161 atoms): 1,654 to 1,899 s each on 16 vCPUs (Intel Xeon).", "rev-vdW-DF2 search for a saddle and its ends in our DFT code, with the learned potential PET-MAD choosing the steps, 2 runs (161 atoms): 806 to 1,960 s each on 16 vCPUs (AMD EPYC).", "rev-vdW-DF2 relaxation of a slab in our DFT code (126 atoms): 69 s on 16 vCPUs (Intel Xeon).", "rev-vdW-DF2 single point on a slab in our DFT code, with a search for lower electronic states, 3 runs (126 to 161 atoms): 41 to 1,162 s each on 16 vCPUs (AMD EPYC, Intel Xeon).", "r²SCAN+rVV10 single point on a slab in our DFT code, with a search for lower electronic states, 2 runs (126 to 161 atoms): 284 to 311 s each on 16 vCPUs (AMD EPYC, Intel Xeon).", "optB88-vdW single point on a slab in our DFT code, with a search for lower electronic states, 2 runs (126 to 161 atoms): 101 to 259 s each on 16 vCPUs (AMD EPYC, Intel Xeon).", "RPBE single point on a slab in our DFT code, with a search for lower electronic states, 2 runs (126 to 161 atoms): 148 to 196 s each on 16 vCPUs (Intel Xeon).", "searches for saddles and their ends with a learned potential, and not DFT (161 atoms): 27 s on one shared H100.", "rev-vdW-DF2 force constants of an adsorbate by finite differences in our DFT code, 6 runs (161 atoms): 907 to 2,459 s each on 16 vCPUs (AMD EPYC, Intel Xeon)."]}